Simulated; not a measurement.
{"formula": "C8H12CuN2O8S2", "space_group": "P2_1/c", "property": "magnetic ground state among collinear orders", "method": {"name": "r²SCAN+rVV10", "program": "dft", "known_error": "On insulators without a U in our tests, it told rightly whether a magnet has a net moment or is an antiferromagnet in 124 of 135, missed measured ordered moments by 0.4 μB on average, and gave an order to 9 of 22 that really have none. Its competing phases and elements may have used any of our builds. Put on one zero, their energies agreed within 0.13 meV per atom in nine of ten, but about one magnetic run in fifty ended in another state."}, "notes": ["The moments are spins alone, and a site's is that within a sphere whose radius is about 0.4 of its atom's shortest bond.", "A label such as O2 counts that element's sites, in the structure's order.", "r²SCAN binds monovalent Cu in oxides too weakly against divalent Cu and the metal, by about 0.1 eV for each Cu atom in our test against measurement. So it makes Cu₂O unstable against CuO and Cu, though the real one is stable.", "Without a U, the gap in r²SCAN+rVV10 of a compound with moments on an open d shell can be several times too narrow."], "caution": "Some of these results are doubtful; see the notes after them.", "structure": {"cell": {"a": 9.788, "b": 7.46, "c": 8.846, "beta": 95.8}, "sites": [["N", "4e", 0.1373, 0.1911, 0.012], ["H", "4e", 0.1793, 0.5845, 0.8433], ["H", "4e", 0.2642, 0.6183, 0.3307], ["H", "4e", 0.317, 0.1192, 0.1518], ["H", "4e", 0.3937, 0.7313, 0.2982], ["H", "4e", 0.4136, 0.6462, 0.5678], ["H", "4e", 0.471, 0.04, 0.8365], ["Cu", "2a", 0, 0, 0], ["C", "4e", 0.0476, 0.6862, 0.1589], ["C", "4e", 0.0937, 0.1697, 0.4176], ["C", "4e", 0.1879, 0.0361, 0.4107], ["C", "4e", 0.2619, 0.2156, 0.077], ["O", "4e", 0.0938, 0.5752, 0.2562], ["O", "4e", 0.1152, 0.6792, 0.6161], ["O", "4e", 0.3607, 0.6421, 0.3684], ["O", "4e", 0.454, 0.6256, 0.6723], ["S", "4e", 0.3325, 0.0869, 0.5258]], "relaxed_in": "r²SCAN+rVV10", "starting_structure": "a measured one from the Crystallography Open Database"}, "values": {"magnetic_order": "ferromagnetic", "kind_of_order_is_decided_in_this_method": false, "net_moment_μB_per_formula_unit": 1.0, "magnetisation_T": 0.036, "site_moments_μB": {"N": 0.04, "Cu": 0.67, "O2": 0.06}, "list_of_orders": [{"order": "spins opposed in none of the Cu–Cu pairs at 5.79 Å, none at 7.46 Å and all at 9.79 Å", "energy_meV_per_magnetic_atom": -0.1}, {"order": "parallel spins", "energy_meV_per_magnetic_atom": 0}, {"order": "spins opposed in half of the Cu–Cu pairs at 5.79 Å, none at 7.46 Å and all at 9.79 Å", "energy_meV_per_magnetic_atom": 0.9}, {"order": "spins opposed in half of the Cu–Cu pairs at 5.79 Å, all at 7.46 Å and none at 9.79 Å", "energy_meV_per_magnetic_atom": 0.9}, {"order": "spins opposed in all of the Cu–Cu pairs at 5.79 Å, none at 7.46 Å and all at 9.79 Å", "energy_meV_per_magnetic_atom": 1.9}]}, "ground_state": {"method": "r²SCAN+rVV10", "program": "dft", "energy_above_hull_meV_per_atom": 172}, "notes_on_the_results": {"notes": ["By their coarse meshes of k-points, the list's energies can be several meV off.", "Its volume ends 7% smaller than in the measured structure from which it began. The calculation leaves out thermal and zero-point expansion.", "The magnetic order is undecided, since the lowest states are too close to rank with confidence. One of them has opposed spins and no net moment, and the values are for another.", "No state is clearly lower than this one, of those found from nine collinear starts. The list's distances and energies, per Cu, are from rougher runs with fewer k-points, on the structure relaxed from parallel spins. With the full k-points, and relaxed only where that promised a gain, the best other state lies 0.1 meV per Cu lower. That is so slight that parallel spins are shown by convention. In the rougher runs, an opposed order at +0.9 meV per Cu has a gap in r²SCAN+rVV10 that is 0.07 eV narrower than parallel spins'. The list leaves out further states, from +1.0 up."]}}